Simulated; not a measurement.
{"series": "Lone atoms going under Ru(10-11)", "what_changes": "the guest", "about": "These values are gathered from the members' own records, and the series may have further members that aren't given here. A pair of members is compared in the methods that have both. The methods disagree on it if two put it in opposite orders, each by more than any stated margin, and it's otherwise too close to tell if one is within that margin. Signs are counted likewise. A percentage is null where the mean size is within the margin. Agreement between methods doesn't show that they're right.", "quantities": [{"quantity": "the shallow state's energy over that on the face, in eV", "methods_and_checks": ["Plane-wave PAW DFT in VASP 6.6.1, with its usual datasets at 450 eV. rev-vdW-DF2 made the structures, from the proposals of the learned potential PET-MAD. RPBE, BEEF-vdW and r²SCAN+rVV10 are single points on those, with all lengths scaled to each one's own lattice. The face is an ideal one, in a small cell with no other defect, and energies are electronic unless they say otherwise. The shallow zone is the first 2 to 3 Å under the face, and the deep one the next as many. The values are for one atom going under, while any others stay on the face. Our check against measurements, mostly quoted ones, had only lone atoms in pure metals, with no halogen and only two on a lattice site. It added the interstitials' zero-point energies. For the deepest H's energy against the enthalpy of solution in the bulk, in 14 cases (H), rev-vdW-DF2 was off by a mean 0.11 eV (24% of their mean size), and by 21% in the changes between them, which met our mark. The first figure is 42% in RPBE, 52% in BEEF-vdW and 23% in r²SCAN+rVV10. For the face's state against the deepest, beside the enthalpy of segregation, in 15 cases (C, S, Si and H), rev-vdW-DF2 was off by a mean 0.29 eV (23% of their mean size), and by 56% in the changes between them, which missed our mark. The first figure is 25% in RPBE, 25% in BEEF-vdW and 30% in r²SCAN+rVV10. Those on a lattice site were off by 0.70 eV (50%) and 0.75 eV (79%), against measurements that we had marked beforehand as weak. For the barriers against measured ones, most of which are of diffusion in the bulk and were set beside the inner hop's, in 15 cases (C, H, N and O), rev-vdW-DF2 was off by a mean 0.24 eV (18% of their mean size), and by 34% in the changes between them, which missed our mark. The first figure is 17% in RPBE, 19% in BEEF-vdW and 19% in r²SCAN+rVV10."], "members": [{"member": "H", "rev-vdW-DF2": 1.09, "RPBE": 1.03, "BEEF-vdW": 1.02, "r²SCAN+rVV10": 1.12}, {"member": "B", "note": "The shallow state has one of the film's atoms 1.3 Å off its site, so its energy includes that rearrangement.", "rev-vdW-DF2": 1.44, "RPBE": 1.34, "BEEF-vdW": 1.28, "r²SCAN+rVV10": 1.55}, {"member": "C", "rev-vdW-DF2": 1.65, "RPBE": 1.62, "BEEF-vdW": 1.54, "r²SCAN+rVV10": 1.76}, {"member": "N", "rev-vdW-DF2": 2.1, "RPBE": 2.07, "BEEF-vdW": 2.01, "r²SCAN+rVV10": 2.19}, {"member": "O", "rev-vdW-DF2": 3.13, "RPBE": 3.22, "BEEF-vdW": 3.09, "r²SCAN+rVV10": 3.16}, {"member": "F", "note": "The deep state isn't the lowest that was found. A structure with one of the film's atoms moved by over 1.5 Å lies 0.44 eV lower, in rev-vdW-DF2 on the structures' mesh, and such structures weren't sought for themselves.", "rev-vdW-DF2": 6.65, "RPBE": 6.65, "BEEF-vdW": 6.5, "r²SCAN+rVV10": 6.74}], "agreement": {"margin": 0.05, "all methods": {"on_each_member's_sign": {"agree": 6, "disagree": 0}, "on_each_pair's_order": {"agree": 15, "disagree": 0}}, "RPBE against rev-vdW-DF2": {"on_each_member's_sign": {"agree": 6, "disagree": 0}, "on_each_pair's_order": {"agree": 15, "disagree": 0}, "mean_difference": -0.0217, "mean_absolute_difference_as_percent_of_the_mean_size": 1.9, "mean_absolute_difference_in_changes_between_members_as_percent_of_their_mean_size": 3.4}, "BEEF-vdW against rev-vdW-DF2": {"on_each_member's_sign": {"agree": 6, "disagree": 0}, "on_each_pair's_order": {"agree": 15, "disagree": 0}, "mean_difference": -0.103, "mean_absolute_difference_as_percent_of_the_mean_size": 3.9, "mean_absolute_difference_in_changes_between_members_as_percent_of_their_mean_size": 2.6}, "r²SCAN+rVV10 against rev-vdW-DF2": {"on_each_member's_sign": {"agree": 6, "disagree": 0}, "on_each_pair's_order": {"agree": 15, "disagree": 0}, "mean_difference": 0.0767, "mean_absolute_difference_as_percent_of_the_mean_size": 2.9, "mean_absolute_difference_in_changes_between_members_as_percent_of_their_mean_size": 1.9}}}, {"quantity": "the deep state's energy over that on the face, in eV", "methods_and_checks": ["Plane-wave PAW DFT in VASP 6.6.1, with its usual datasets at 450 eV. rev-vdW-DF2 made the structures, from the proposals of the learned potential PET-MAD. RPBE, BEEF-vdW and r²SCAN+rVV10 are single points on those, with all lengths scaled to each one's own lattice. The face is an ideal one, in a small cell with no other defect, and energies are electronic unless they say otherwise. The shallow zone is the first 2 to 3 Å under the face, and the deep one the next as many. The values are for one atom going under, while any others stay on the face. Our check against measurements, mostly quoted ones, had only lone atoms in pure metals, with no halogen and only two on a lattice site. It added the interstitials' zero-point energies. For the deepest H's energy against the enthalpy of solution in the bulk, in 14 cases (H), rev-vdW-DF2 was off by a mean 0.11 eV (24% of their mean size), and by 21% in the changes between them, which met our mark. The first figure is 42% in RPBE, 52% in BEEF-vdW and 23% in r²SCAN+rVV10. For the face's state against the deepest, beside the enthalpy of segregation, in 15 cases (C, S, Si and H), rev-vdW-DF2 was off by a mean 0.29 eV (23% of their mean size), and by 56% in the changes between them, which missed our mark. The first figure is 25% in RPBE, 25% in BEEF-vdW and 30% in r²SCAN+rVV10. Those on a lattice site were off by 0.70 eV (50%) and 0.75 eV (79%), against measurements that we had marked beforehand as weak. For the barriers against measured ones, most of which are of diffusion in the bulk and were set beside the inner hop's, in 15 cases (C, H, N and O), rev-vdW-DF2 was off by a mean 0.24 eV (18% of their mean size), and by 34% in the changes between them, which missed our mark. The first figure is 17% in RPBE, 19% in BEEF-vdW and 19% in r²SCAN+rVV10."], "members": [{"member": "H", "rev-vdW-DF2": 0.96, "RPBE": 0.9, "BEEF-vdW": 0.9, "r²SCAN+rVV10": 0.99}, {"member": "B", "note": "The shallow state has one of the film's atoms 1.3 Å off its site, so its energy includes that rearrangement.", "rev-vdW-DF2": 2.05, "RPBE": 1.91, "BEEF-vdW": 1.82, "r²SCAN+rVV10": 2.22}, {"member": "C", "rev-vdW-DF2": 2.05, "RPBE": 1.99, "BEEF-vdW": 1.92, "r²SCAN+rVV10": 2.22}, {"member": "N", "rev-vdW-DF2": 2.73, "RPBE": 2.75, "BEEF-vdW": 2.68, "r²SCAN+rVV10": 2.87}, {"member": "O", "rev-vdW-DF2": 4.05, "RPBE": 4.1, "BEEF-vdW": 4.02, "r²SCAN+rVV10": 4.1}, {"member": "F", "note": "The deep state isn't the lowest that was found. A structure with one of the film's atoms moved by over 1.5 Å lies 0.44 eV lower, in rev-vdW-DF2 on the structures' mesh, and such structures weren't sought for themselves.", "rev-vdW-DF2": 6.26, "RPBE": 6.26, "BEEF-vdW": 6.17, "r²SCAN+rVV10": 6.28}, {"member": "Si", "note": "The deep state isn't the lowest that was found. A structure with one of the film's atoms moved by over 1.5 Å lies 3.84 eV lower, in rev-vdW-DF2 on the structures' mesh, and such structures weren't sought for themselves.", "rev-vdW-DF2": 6.12, "RPBE": 5.57, "BEEF-vdW": 5.51, "r²SCAN+rVV10": 6.23}, {"member": "P", "note": "The deep state isn't the lowest that was found. A structure with one of the film's atoms moved by over 1.5 Å lies 1.81 eV lower, in rev-vdW-DF2 on the structures' mesh, and such structures weren't sought for themselves.", "rev-vdW-DF2": 5.8, "RPBE": 5.41, "BEEF-vdW": 5.31, "r²SCAN+rVV10": 5.96}, {"member": "S", "note": "The deep state has one of the film's atoms 1.5 Å off its site, so its energy includes that rearrangement.", "rev-vdW-DF2": 5.64, "RPBE": 5.44, "BEEF-vdW": 5.41, "r²SCAN+rVV10": 5.84}, {"member": "Cl", "note": "The deep state isn't the lowest that was found. A structure with one of the film's atoms moved by over 1.5 Å lies 1.82 eV lower, in rev-vdW-DF2 on the structures' mesh, and such structures weren't sought for themselves.", "rev-vdW-DF2": 8.83, "RPBE": 8.72, "BEEF-vdW": 8.69, "r²SCAN+rVV10": 9.16}], "agreement": {"margin": 0.05, "all methods": {"on_each_member's_sign": {"agree": 10, "disagree": 0}, "on_each_pair's_order": {"agree": 42, "disagree": 1, "too_close_to_tell": 2}}, "RPBE against rev-vdW-DF2": {"on_each_member's_sign": {"agree": 10, "disagree": 0}, "on_each_pair's_order": {"agree": 43, "disagree": 0, "too_close_to_tell": 2}, "mean_difference": -0.144, "mean_absolute_difference_as_percent_of_the_mean_size": 3.6, "mean_absolute_difference_in_changes_between_members_as_percent_of_their_mean_size": 7.3}, "BEEF-vdW against rev-vdW-DF2": {"on_each_member's_sign": {"agree": 10, "disagree": 0}, "on_each_pair's_order": {"agree": 43, "disagree": 1, "too_close_to_tell": 1}, "mean_difference": -0.206, "mean_absolute_difference_as_percent_of_the_mean_size": 4.6, "mean_absolute_difference_in_changes_between_members_as_percent_of_their_mean_size": 7.3}, "r²SCAN+rVV10 against rev-vdW-DF2": {"on_each_member's_sign": {"agree": 10, "disagree": 0}, "on_each_pair's_order": {"agree": 43, "disagree": 0, "too_close_to_tell": 2}, "mean_difference": 0.138, "mean_absolute_difference_as_percent_of_the_mean_size": 3.1, "mean_absolute_difference_in_changes_between_members_as_percent_of_their_mean_size": 3.6}}}, {"quantity": "the barrier from the face to the shallow state, in eV", "methods_and_checks": ["Plane-wave PAW DFT in VASP 6.6.1, with its usual datasets at 450 eV. rev-vdW-DF2 made the structures, from the proposals of the learned potential PET-MAD. RPBE, BEEF-vdW and r²SCAN+rVV10 are single points on those, with all lengths scaled to each one's own lattice. The face is an ideal one, in a small cell with no other defect, and energies are electronic unless they say otherwise. The shallow zone is the first 2 to 3 Å under the face, and the deep one the next as many. The values are for one atom going under, while any others stay on the face. Our check against measurements, mostly quoted ones, had only lone atoms in pure metals, with no halogen and only two on a lattice site. It added the interstitials' zero-point energies. For the deepest H's energy against the enthalpy of solution in the bulk, in 14 cases (H), rev-vdW-DF2 was off by a mean 0.11 eV (24% of their mean size), and by 21% in the changes between them, which met our mark. The first figure is 42% in RPBE, 52% in BEEF-vdW and 23% in r²SCAN+rVV10. For the face's state against the deepest, beside the enthalpy of segregation, in 15 cases (C, S, Si and H), rev-vdW-DF2 was off by a mean 0.29 eV (23% of their mean size), and by 56% in the changes between them, which missed our mark. The first figure is 25% in RPBE, 25% in BEEF-vdW and 30% in r²SCAN+rVV10. Those on a lattice site were off by 0.70 eV (50%) and 0.75 eV (79%), against measurements that we had marked beforehand as weak. For the barriers against measured ones, most of which are of diffusion in the bulk and were set beside the inner hop's, in 15 cases (C, H, N and O), rev-vdW-DF2 was off by a mean 0.24 eV (18% of their mean size), and by 34% in the changes between them, which missed our mark. The first figure is 17% in RPBE, 19% in BEEF-vdW and 19% in r²SCAN+rVV10."], "members": [{"member": "H", "rev-vdW-DF2": 1.58, "RPBE": 1.5, "BEEF-vdW": 1.5, "r²SCAN+rVV10": 1.64}, {"member": "B", "note": "The shallow state has one of the film's atoms 1.3 Å off its site, so its energy includes that rearrangement.", "rev-vdW-DF2": 1.86, "RPBE": 1.78, "BEEF-vdW": 1.77, "r²SCAN+rVV10": 1.92}, {"member": "C", "rev-vdW-DF2": 1.69, "RPBE": 1.63, "BEEF-vdW": 1.58, "r²SCAN+rVV10": 1.76}, {"member": "N", "rev-vdW-DF2": 2.3, "RPBE": 2.22, "BEEF-vdW": 2.13, "r²SCAN+rVV10": 2.36}, {"member": "O", "rev-vdW-DF2": 3.21, "RPBE": 3.28, "BEEF-vdW": 3.11, "r²SCAN+rVV10": 3.23}], "agreement": {"margin": 0.05, "all methods": {"on_each_member's_sign": {"agree": 5, "disagree": 0}, "on_each_pair's_order": {"agree": 10, "disagree": 0}}, "RPBE against rev-vdW-DF2": {"on_each_member's_sign": {"agree": 5, "disagree": 0}, "on_each_pair's_order": {"agree": 10, "disagree": 0}, "mean_difference": -0.046, "mean_absolute_difference_as_percent_of_the_mean_size": 3.5, "mean_absolute_difference_in_changes_between_members_as_percent_of_their_mean_size": 8.3}, "BEEF-vdW against rev-vdW-DF2": {"on_each_member's_sign": {"agree": 5, "disagree": 0}, "on_each_pair's_order": {"agree": 10, "disagree": 0}, "mean_difference": -0.11, "mean_absolute_difference_as_percent_of_the_mean_size": 5.2, "mean_absolute_difference_in_changes_between_members_as_percent_of_their_mean_size": 5.2}, "r²SCAN+rVV10 against rev-vdW-DF2": {"on_each_member's_sign": {"agree": 5, "disagree": 0}, "on_each_pair's_order": {"agree": 10, "disagree": 0}, "mean_difference": 0.054, "mean_absolute_difference_as_percent_of_the_mean_size": 2.5, "mean_absolute_difference_in_changes_between_members_as_percent_of_their_mean_size": 2.6}}}, {"quantity": "the barrier from the shallow state to the deep state, in eV", "methods_and_checks": ["Plane-wave PAW DFT in VASP 6.6.1, with its usual datasets at 450 eV. rev-vdW-DF2 made the structures, from the proposals of the learned potential PET-MAD. RPBE, BEEF-vdW and r²SCAN+rVV10 are single points on those, with all lengths scaled to each one's own lattice. The face is an ideal one, in a small cell with no other defect, and energies are electronic unless they say otherwise. The shallow zone is the first 2 to 3 Å under the face, and the deep one the next as many. The values are for one atom going under, while any others stay on the face. Our check against measurements, mostly quoted ones, had only lone atoms in pure metals, with no halogen and only two on a lattice site. It added the interstitials' zero-point energies. For the deepest H's energy against the enthalpy of solution in the bulk, in 14 cases (H), rev-vdW-DF2 was off by a mean 0.11 eV (24% of their mean size), and by 21% in the changes between them, which met our mark. The first figure is 42% in RPBE, 52% in BEEF-vdW and 23% in r²SCAN+rVV10. For the face's state against the deepest, beside the enthalpy of segregation, in 15 cases (C, S, Si and H), rev-vdW-DF2 was off by a mean 0.29 eV (23% of their mean size), and by 56% in the changes between them, which missed our mark. The first figure is 25% in RPBE, 25% in BEEF-vdW and 30% in r²SCAN+rVV10. Those on a lattice site were off by 0.70 eV (50%) and 0.75 eV (79%), against measurements that we had marked beforehand as weak. For the barriers against measured ones, most of which are of diffusion in the bulk and were set beside the inner hop's, in 15 cases (C, H, N and O), rev-vdW-DF2 was off by a mean 0.24 eV (18% of their mean size), and by 34% in the changes between them, which missed our mark. The first figure is 17% in RPBE, 19% in BEEF-vdW and 19% in r²SCAN+rVV10."], "members": [{"member": "H", "rev-vdW-DF2": 0.37, "RPBE": 0.37, "BEEF-vdW": 0.37, "r²SCAN+rVV10": 0.39}, {"member": "B", "note": "The shallow state has one of the film's atoms 1.3 Å off its site, so its energy includes that rearrangement.", "rev-vdW-DF2": 2.26, "RPBE": 2.16, "BEEF-vdW": 2.11, "r²SCAN+rVV10": 2.38}, {"member": "N", "rev-vdW-DF2": 1.83, "RPBE": 1.77, "BEEF-vdW": 1.74, "r²SCAN+rVV10": 1.94}, {"member": "O", "rev-vdW-DF2": 2.26, "RPBE": 2.18, "BEEF-vdW": 2.15, "r²SCAN+rVV10": 2.38}], "agreement": {"margin": 0.05, "all methods": {"on_each_member's_sign": {"agree": 4, "disagree": 0}, "on_each_pair's_order": {"agree": 5, "disagree": 0, "too_close_to_tell": 1}}, "RPBE against rev-vdW-DF2": {"on_each_member's_sign": {"agree": 4, "disagree": 0}, "on_each_pair's_order": {"agree": 5, "disagree": 0, "too_close_to_tell": 1}, "mean_difference": -0.06, "mean_absolute_difference_as_percent_of_the_mean_size": 3.6, "mean_absolute_difference_in_changes_between_members_as_percent_of_their_mean_size": 5.2}, "BEEF-vdW against rev-vdW-DF2": {"on_each_member's_sign": {"agree": 4, "disagree": 0}, "on_each_pair's_order": {"agree": 5, "disagree": 0, "too_close_to_tell": 1}, "mean_difference": -0.0875, "mean_absolute_difference_as_percent_of_the_mean_size": 5.2, "mean_absolute_difference_in_changes_between_members_as_percent_of_their_mean_size": 7.7}, "r²SCAN+rVV10 against rev-vdW-DF2": {"on_each_member's_sign": {"agree": 4, "disagree": 0}, "on_each_pair's_order": {"agree": 5, "disagree": 0, "too_close_to_tell": 1}, "mean_difference": 0.0925, "mean_absolute_difference_as_percent_of_the_mean_size": 5.5, "mean_absolute_difference_in_changes_between_members_as_percent_of_their_mean_size": 5.1}}}, {"quantity": "the barrier from the face to the deep state, in eV", "methods_and_checks": ["Plane-wave PAW DFT in VASP 6.6.1, with its usual datasets at 450 eV. rev-vdW-DF2 made the structures, from the proposals of the learned potential PET-MAD. RPBE, BEEF-vdW and r²SCAN+rVV10 are single points on those, with all lengths scaled to each one's own lattice. The face is an ideal one, in a small cell with no other defect, and energies are electronic unless they say otherwise. The shallow zone is the first 2 to 3 Å under the face, and the deep one the next as many. The values are for one atom going under, while any others stay on the face. Our check against measurements, mostly quoted ones, had only lone atoms in pure metals, with no halogen and only two on a lattice site. It added the interstitials' zero-point energies. For the deepest H's energy against the enthalpy of solution in the bulk, in 14 cases (H), rev-vdW-DF2 was off by a mean 0.11 eV (24% of their mean size), and by 21% in the changes between them, which met our mark. The first figure is 42% in RPBE, 52% in BEEF-vdW and 23% in r²SCAN+rVV10. For the face's state against the deepest, beside the enthalpy of segregation, in 15 cases (C, S, Si and H), rev-vdW-DF2 was off by a mean 0.29 eV (23% of their mean size), and by 56% in the changes between them, which missed our mark. The first figure is 25% in RPBE, 25% in BEEF-vdW and 30% in r²SCAN+rVV10. Those on a lattice site were off by 0.70 eV (50%) and 0.75 eV (79%), against measurements that we had marked beforehand as weak. For the barriers against measured ones, most of which are of diffusion in the bulk and were set beside the inner hop's, in 15 cases (C, H, N and O), rev-vdW-DF2 was off by a mean 0.24 eV (18% of their mean size), and by 34% in the changes between them, which missed our mark. The first figure is 17% in RPBE, 19% in BEEF-vdW and 19% in r²SCAN+rVV10."], "members": [{"member": "Si", "note": "The deep state isn't the lowest that was found. A structure with one of the film's atoms moved by over 1.5 Å lies 3.84 eV lower, in rev-vdW-DF2 on the structures' mesh, and such structures weren't sought for themselves.", "rev-vdW-DF2": 6.53, "RPBE": 6.01, "BEEF-vdW": 5.9, "r²SCAN+rVV10": 6.68}, {"member": "P", "note": "The deep state isn't the lowest that was found. A structure with one of the film's atoms moved by over 1.5 Å lies 1.81 eV lower, in rev-vdW-DF2 on the structures' mesh, and such structures weren't sought for themselves.", "rev-vdW-DF2": 5.9, "RPBE": 5.5, "BEEF-vdW": 5.42, "r²SCAN+rVV10": 6.05}, {"member": "S", "note": "The deep state has one of the film's atoms 1.5 Å off its site, so its energy includes that rearrangement.", "rev-vdW-DF2": 6.05, "RPBE": 5.74, "BEEF-vdW": 5.71, "r²SCAN+rVV10": 6.29}], "agreement": {"margin": 0.05, "all methods": {"on_each_member's_sign": {"agree": 3, "disagree": 0}, "on_each_pair's_order": {"agree": 3, "disagree": 0}}, "RPBE against rev-vdW-DF2": {"on_each_member's_sign": {"agree": 3, "disagree": 0}, "on_each_pair's_order": {"agree": 3, "disagree": 0}, "mean_difference": -0.41, "mean_absolute_difference_as_percent_of_the_mean_size": 6.7, "mean_absolute_difference_in_changes_between_members_as_percent_of_their_mean_size": 33.3}, "BEEF-vdW against rev-vdW-DF2": {"on_each_member's_sign": {"agree": 3, "disagree": 0}, "on_each_pair's_order": {"agree": 3, "disagree": 0}, "mean_difference": -0.483, "mean_absolute_difference_as_percent_of_the_mean_size": 7.8, "mean_absolute_difference_in_changes_between_members_as_percent_of_their_mean_size": 46.0}, "r²SCAN+rVV10 against rev-vdW-DF2": {"on_each_member's_sign": {"agree": 3, "disagree": 0}, "on_each_pair's_order": {"agree": 3, "disagree": 0}, "mean_difference": 0.18, "mean_absolute_difference_as_percent_of_the_mean_size": 2.9, "mean_absolute_difference_in_changes_between_members_as_percent_of_their_mean_size": 14.3}}}]}